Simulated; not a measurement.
{"formula": "MgGaTe3", "space_group": "P2_1/m", "property": "Bader charges", "method": {"name": "r²SCAN+rVV10, with Bader's analysis of the density", "program": "our DFT code", "known_error": "In our tests on over 100 crystals, our DFT code's and VASP's mean charges of an element differed by 0.01 e in the median, and by about 0.3 e at most, in perchlorates, where our DFT code's match a calculation with all the electrons."}, "notes": ["Sites are numbered by element in the order of the structure's list, and are given only where an element's atoms differ by 0.05 e or more.", "A Bader charge is not an oxidation state: in a salt it's usually smaller, and in an alloy it also counts how the atoms share the space.", "Our own script averages the atoms' charges, and gives any maximum of the density on a bond between two like atoms of a non-metal or metalloid to those atoms.", "Electrons between the atoms, as in an electride, count as an atom's unless the density has a maximum there.", "The values leave out spin–orbit coupling."], "structure": {"cell": {"a": 6.73, "b": 4.335, "c": 10.981, "beta": 99.09}, "sites": [["Mg", "2e", 0.1511, 0.25, 0.0958], ["Ga", "2e", 0.4664, 0.25, 0.6155], ["Te", "2e", 0.0776, 0.25, 0.8336], ["Te", "2e", 0.5627, 0.25, 0.8529], ["Te", "2e", 0.7501, 0.25, 0.4701]], "relaxed_in": "r²SCAN+rVV10", "starting_structure": "a calculated one from the Alexandria database"}, "values": {"mean_charges_e": {"Mg": 1.61, "Ga": 0.68, "Te": -0.76}, "charges_of_unlike_sites_e": {"Te1": -1.11, "Te2": -0.73, "Te3": -0.45}, "mean_basin_volumes_Å3": {"Mg": 7.1, "Ga": 18.0, "Te": 44.3}}, "ground_state": {"method": "r²SCAN+rVV10", "program": "our DFT code", "energy_above_hull_meV_per_atom": 106, "magnetic_order": "none"}, "run_times": {"this_property": ["Our DFT code, r²SCAN+rVV10 single point with Bader charges (10 atoms, 288 k-points): 19 s on 16 vCPUs (AMD EPYC)."]}}